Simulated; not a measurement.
{"formula": "NiSn(BO3)2", "space_group": "R-3", "property": "Bader charges", "method": {"name": "r²SCAN+U (U = 2.4 eV on Ni), with Bader's analysis of the density", "program": "our DFT code", "known_error": "In our tests on over 100 crystals, our DFT code's and VASP's mean charges of an element differed by 0.01 e in the median, and by about 0.3 e at most, in perchlorates, where our DFT code's match a calculation with all the electrons."}, "notes": ["A Bader charge is not an oxidation state: in a salt it's usually smaller, and in an alloy it also counts how the atoms share the space.", "Our own script averages the atoms' charges, and gives any maximum of the density on a bond between two like atoms of a non-metal or metalloid to those atoms.", "The values leave out spin–orbit coupling.", "The remaining notes are on the crystal's structure and ground state.", "In our tests on oxides of divalent Mn or Ni, the gap in r²SCAN with a U was mostly too narrow, by up to 1.8 eV.", "r²SCAN+U can choose the wrong magnetic order, or give one to a crystal that really has none."], "caution": "The crystal's structure or ground state is in some doubt; see the notes after the results.", "structure": {"cell": {"a": 4.707, "c": 14.809}, "sites": [["Ni", "3a", 0, 0, 0], ["Sn", "3b", 0, 0, 0.5], ["B", "6c", 0, 0, 0.2495], ["O", "18f", -0.0016, 0.2915, 0.7509]], "relaxed_in": "r²SCAN+U (U = 2.4 eV on Ni)", "starting_structure": "a calculated one from the Open Quantum Materials Database"}, "values": {"mean_charges_e": {"Ni": 1.42, "Sn": 2.65, "B": 2.42, "O": -1.49}, "mean_basin_volumes_Å3": {"Ni": 8.9, "Sn": 9.7, "B": 1.5, "O": 12.2}}, "ground_state": {"method": "r²SCAN+U", "program": "our DFT code", "energy_above_hull_meV_per_atom": 0, "magnetic_order": "ferromagnetic", "kind_of_order_is_decided_in_this_method": false}, "notes_on_the_results": {"notes": ["The remaining notes are on the crystal's structure and ground state.", "The magnetic order is undecided, since the lowest states are too close to rank with confidence.", "The gap depends on the order: in r²SCAN+U and on the same k-points, another state, with opposed spins and no net moment, has a gap that is 0.15 eV wider."]}, "run_times": {"this_property": ["Our DFT code, r²SCAN+U single point with Bader charges (10 atoms, 8×8×8 k-mesh, spin-polarised): 14 s on 16 vCPUs (AMD EPYC)."]}}